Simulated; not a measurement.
{"formula": "Fe3Si", "space_group": "Pm-3m", "property": "magnetocrystalline anisotropy and orbital moments", "method": {"name": "r²SCAN with spin–orbit coupling, by second variation with a local stand-in for r²SCAN's exchange–correlation kernel in the spins' response", "program": "dft", "known_error": "We haven't tested its orbital moments against measurements."}, "notes": ["Orbital moments are means over a site's atoms, within atomic spheres, in second variation, and positive where parallel to the atom's spin.", "The finest k-mesh has 864 points, with 39 empty bands and a smearing of 0.1 eV.", "The remaining notes are on the crystal's structure and ground state.", "r²SCAN puts the magnetic metals Cr, Fe and Co too low in energy beside many of their compounds, so one that has been made can seem unstable, most of all where that element is among its competing phases.", "r²SCAN can give a metal moments that are too large, or that the real one lacks, and can choose the wrong order."], "values": {"anisotropy_constant_MJ_per_m3": null, "spin_magnetisation_T": 1.9, "orbital_moments_μB": {"spins along a": {"Fe": 0.043, "Si": 0.002}}}, "measured": ["Measured on Fe3Si (Fm-3m): saturation magnetisation 1.24 T."], "structure": {"cell": {"a": 3.597}, "sites": [["Fe", "3c", 0, 0.5, 0.5], ["Si", "1a", 0, 0, 0]], "relaxed_in": "r²SCAN", "starting_structure": "a calculated one from the Open Quantum Materials Database"}, "ground_state": {"method": "r²SCAN", "program": "dft", "energy_above_hull_meV_per_atom": 14, "magnetic_order": "ferromagnetic"}, "notes_on_the_results": {"notes": ["Spin–orbit coupling is added to the collinear state by second variation. In r²SCAN the spin moments within atomic spheres are Fe 2.65, Si −0.15 μB.", "The crystal and its order are cubic, so to second order in the coupling no direction is favoured. The fourth-order constant that is left isn't calculated. In a metal it is usually some hundredths of a MJ/m³, but can be much more where an atom has a large orbital moment.", "The remaining notes are on the crystal's structure and ground state.", "The crystal lies 14 meV per atom above another structure of this formula, one from our own calculations in space group Pm-3n."]}, "run_times": {"this_property": ["r²SCAN single point with force-theorem magnetic anisotropy (4 atoms, 864 k-points, spin-polarised): 20 s on 4 vCPUs (AMD EPYC)."]}}